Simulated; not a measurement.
{"formula": "C11H11NO5Zn", "space_group": "P2_1", "property": "one free layer's structure and bands, and the energy to peel it off the crystal", "method": {"name": "r²SCAN+rVV10, with HSE06 for the gap that is marked so", "program": "dft", "known_error": "In our tests its exfoliation energies lay within the wide scatter of measurements for three crystals and 35% under the one measurement for a fourth, the gaps of 11 monolayers were on average a fifth narrower than tunnelling spectra give on a substrate (which itself narrows them), and the ionisation energies of three dichalcogenides were within 0.15 eV of the usual values on a substrate, so that with the narrow gaps their affinities came out 0.4 to 0.6 eV too large, while wide-gap BN's ionisation energy was 1.5 eV too small. Those tests were all without HSE06."}, "notes": ["The layers touch through hydrogen atoms and may be held by hydrogen bonds, which hold none of the crystals in our tests.", "X lies along the layer's a, and Y along its b.", "The layer's values leave out spin–orbit coupling.", "The shortest contact between the crystal's layers is H–O.", "The layer was relaxed with about 14 Å of vacuum between its images, keeping its symmetry, and wasn't tested for distortions or unstable vibrations. Its cell is converged to about 0.3% by its stress, with any steps made between relaxations in fixed cells.", "The space group and the ground state are the bulk crystal's, as are the sizes of the errors in the later notes, though their warnings about the method hold for the layer too.", "The remaining notes are on the crystal's structure and ground state.", "The gap in r²SCAN+rVV10 is typically 20 to 30% too narrow, by our tests."], "caution": "Some of these results are doubtful; see the notes after them.", "structure": {"free_layer": {"layer_group_in_its_standard_setting": "p2_111", "cell": {"a": 6.403, "b": 10.906, "gamma": 90.0}, "columns": ["element", "x", "y", "height_Å"], "atoms": [["N", 0.5043, 0.11, -2.075], ["N", 0.0043, 0.89, 2.075], ["H", 0.8802, 0.0028, -4.666], ["H", 0.5151, 0.95, -4.273], ["H", 0.4334, 0.3354, -4.015], ["H", 0.2937, 0.1172, -3.725], ["H", 0.708, 0.8538, -3.533], ["H", 0.4019, 0.5546, -3.338], ["H", 0.6105, 0.1612, -2.594], ["H", 0.1829, 0.0761, -2.16], ["H", 0.4409, 0.9212, -1.902], ["H", 0.0568, 0.2314, -0.649], ["H", 0.5326, 0.5498, -0.017], ["H", 0.0326, 0.4502, 0.017], ["H", 0.5568, 0.7686, 0.649], ["H", 0.9409, 0.0789, 1.902], ["H", 0.6829, 0.9239, 2.16], ["H", 0.1105, 0.8388, 2.594], ["H", 0.9019, 0.4454, 3.338], ["H", 0.208, 0.1462, 3.533], ["H", 0.7937, 0.8828, 3.725], ["H", 0.9334, 0.6646, 4.015], ["H", 0.0151, 0.05, 4.273], ["H", 0.3802, 0.9972, 4.666], ["Zn", 0.5582, 0.168, -0.12], ["Zn", 0.0582, 0.832, 0.12], ["C", 0.6456, 0.9468, -3.565], ["C", 0.3433, 0.3606, -3.136], ["C", 0.327, 0.4827, -2.766], ["C", 0.2949, 0.1366, -2.65], ["C", 0.2484, 0.2689, -2.372], ["C", 0.5714, 0.9809, -2.177], ["C", 0.2161, 0.5146, -1.618], ["C", 0.1323, 0.3017, -1.248], ["C", 0.2052, 0.6451, -1.167], ["C", 0.742, 0.9577, -1.14], ["C", 0.1176, 0.4236, -0.871], ["C", 0.6176, 0.5764, 0.871], ["C", 0.242, 0.0423, 1.14], ["C", 0.7052, 0.3549, 1.167], ["C", 0.6323, 0.6983, 1.248], ["C", 0.7161, 0.4854, 1.618], ["C", 0.0714, 0.0191, 2.177], ["C", 0.7484, 0.7311, 2.372], ["C", 0.7949, 0.8634, 2.65], ["C", 0.827, 0.5173, 2.766], ["C", 0.8433, 0.6394, 3.136], ["C", 0.1456, 0.0532, 3.565], ["O", 0.8024, 0.0344, -3.922], ["O", 0.2762, 0.7301, -1.856], ["O", 0.8479, 0.8617, -1.269], ["O", 0.7674, 0.0327, -0.19], ["O", 0.1175, 0.6615, -0.018], ["O", 0.6175, 0.3385, 0.018], ["O", 0.2674, 0.9674, 0.19], ["O", 0.3479, 0.1383, 1.269], ["O", 0.7762, 0.2699, 1.856], ["O", 0.3024, 0.9656, 3.922]], "relaxed_in": "r²SCAN+rVV10"}, "bulk_crystal": {"cell": {"a": 8.218, "b": 6.269, "c": 11.155, "beta": 103.94}, "sites": [["N", "2a", 0.2625, 0.0006, 0.1694], ["H", "2a", 0.0434, 0.535, 0.4658], ["H", "2a", 0.1311, 0.4954, 0.2683], ["H", "2a", 0.2636, 0.0782, 0.9856], ["H", "2a", 0.3031, 0.3285, 0.1503], ["H", "2a", 0.3192, 0.8804, 0.2267], ["H", "2a", 0.3853, 0.043, 0.6292], ["H", "2a", 0.4849, 0.1864, 0.2265], ["H", "2a", 0.4125, 0.1609, 0.8173], ["H", "2a", 0.4576, 0.7844, 0.9622], ["H", "2a", 0.4803, 0.0092, 0.4367], ["H", "2a", 0.4475, 0.4538, 0.9143], ["Zn", "2a", 0.0147, 0.9687, 0.1708], ["C", "2a", 0.1386, 0.421, 0.4574], ["C", "2a", 0.1418, 0.7822, 0.9883], ["C", "2a", 0.1423, 0.3088, 0.672], ["C", "2a", 0.1893, 0.3992, 0.3482], ["C", "2a", 0.2073, 0.2917, 0.5588], ["C", "2a", 0.2816, 0.9382, 0.0458], ["C", "2a", 0.311, 0.2489, 0.3393], ["C", "2a", 0.3495, 0.2025, 0.2171], ["C", "2a", 0.3318, 0.1444, 0.551], ["C", "2a", 0.3841, 0.1249, 0.4423], ["C", "2a", 0.452, 0.8375, 0.0543], ["O", "2a", 0.0176, 0.7596, 0.0354], ["O", "2a", 0.0111, 0.4232, 0.6635], ["O", "2a", 0.1575, 0.6821, 0.8939], ["O", "2a", 0.2113, 0.2137, 0.7698], ["O", "2a", 0.4678, 0.6655, 0.1389]], "relaxed_in": "r²SCAN+rVV10", "starting_structure": "a measured one from the Crystallography Open Database"}}, "values": {"exfoliation_energy_meV_per_Å2": 26.3, "exfoliation_energy_meV_per_atom": 32, "layer_band_gap_eV": 4.12, "layer_gap_is_direct": null, "layer_least_direct_gap_eV": 4.13, "layer_least_direct_gap_at": "X", "layer_band_gap_hse06_eV": 5.29, "layer_ionisation_energy_eV": 5.35, "layer_electron_affinity_eV": 1.23, "layer_magnetic_order": "none", "layer_thickness_between_outermost_nuclei_Å": 9.33, "layer_strain_when_freed_percent": {"least": -2.2, "greatest": 2.1}, "layer_spacing_in_the_crystal_Å": 7.98, "shortest_contact_between_layers_Å": 1.64}, "ground_state": {"method": "r²SCAN+rVV10", "program": "dft", "energy_above_hull_meV_per_atom": 170, "magnetic_order": "none"}, "notes_on_the_results": {"notes": ["The layer changes its shape when it's freed, with atoms moving by up to 0.9 Å.", "The layer's gap comes out indirect, with its valence top at Γ and its conduction bottom at X, but by under 0.1 eV, too little for the method to settle.", "In HSE06, by the DFT code, at the same positions and without spin–orbit coupling, the layer's gap is 5.29 eV, direct or nearly so. The crystal's gap in HSE06 is 5.08 eV."]}, "run_times": {"this_property": ["r²SCAN+rVV10 single point, 5 runs (58 atoms): from 12 s (8 k-points, cell with vacuum) to 40 s (32 k-points) on 16 vCPUs, summing to 2.3 min.", "r²SCAN+rVV10 relaxation in a fixed cell, 8 runs (58 atoms, 8 k-points, cell with vacuum): from 34 s (13 steps) to 1.7 min (11 steps) on 16 vCPUs, summing to 10 min.", "r²SCAN+rVV10 single point with band energies, 3 runs (58 atoms, 12 k-points, cell with vacuum): from 76 s (bands at 20 k-points) to 1.9 min (bands at 44 k-points) on 16 vCPUs (Intel Xeon), summing to 4.9 min.", "HSE06 single point with band energies (58 atoms, 4 k-points, bands at 2 k-points, cell with vacuum): 44 s on 32 vCPUs (Intel Xeon).", "HSE06 single point with band energies (58 atoms, 12 k-points, bands at 3 k-points): 63 s on 16 vCPUs (Intel Xeon).", "Together these used 5.3 vCPU-hours."]}}